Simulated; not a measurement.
{"formula": "Y2Ag2Te3S", "space_group": "Cm", "property": "dielectric response", "method": {"name": "r²SCAN perturbation theory for the field, and r²SCAN+rVV10 finite displacements for the vibrations, at 0 K", "program": "dft", "known_error": "In our tests against measurements, in r²SCAN, electronic permittivities over 5, in transition metals' compounds, were typically 16% too high (12 crystals), and static ones under 20 in those compounds were 13% off (10, mostly measured at room temperature)."}, "notes": ["In our tests on crystals that have gaps under 1.5 eV and no Pb or Bi, the electronic permittivity was up to 40% off.", "The indices and the reflectance, at normal incidence, hold well below the gap and above the vibrations, and the polarisability is by Clausius and Mossotti's relation. A single permittivity is a mean over directions, and the single index and the reflectance follow from the mean electronic permittivity. The principal indices are listed lowest first, and the birefringence is their spread.", "Tensors have x along a and y in the plane of a and b, and a Born tensor is that of the atom at its site's listed position, with a row for each direction of the field. An element's sites are numbered in the structure's order.", "The listed frequencies are harmonic, at Γ and transverse, with each degenerate set given once. Stability away from Γ wasn't calculated.", "The static permittivity is for a cell that keeps its shape, so it leaves out any part from a piezoelectric strain.", "The values leave out spin–orbit coupling.", "The remaining notes are on the crystal's structure and ground state.", "r²SCAN+rVV10 puts Cu's and Ag's filled d levels too high, so such a compound's gap is typically 0.6 to 1.1 eV too narrow, and can close."], "caution": "Some of these results are doubtful; see the notes after them.", "values": {"static_permittivity": 18.8, "electronic_permittivity": 9.42, "ionic_permittivity": 9.37, "refractive_index": 3.07, "principal_refractive_indices": [3.004, 3.081, 3.118], "birefringence": 0.114, "reflectance_below_the_gap": 0.258, "electronic_polarisability_Å3_per_formula_unit": 38.3, "static_permittivity_tensor": [[18.1, 0, 1.0], [0, 20.8, 0], [1.0, 0, 17.4]], "electronic_permittivity_tensor": [[9.5, 0, 0], [0, 9.72, 0], [0, 0, 9.03]], "born_charges_e": [{"site": "Ag", "mean": 1.03, "tensor": [[1.08, 0.06, 0.08], [-0.08, 1.15, 0.03], [0.05, 0.04, 0.86]]}, {"site": "Y1", "mean": 4.24, "tensor": [[4.31, 0, -0.03], [0, 3.99, 0], [-0.13, 0, 4.42]]}, {"site": "Y2", "mean": 4.45, "tensor": [[4.13, 0, 0.07], [0, 4.65, 0], [-0.03, 0, 4.57]]}, {"site": "Te1", "mean": -2.49, "tensor": [[-3.38, 0, 0.1], [0, -1.83, 0], [0.01, 0, -2.26]]}, {"site": "Te2", "mean": -2.53, "tensor": [[-1.55, 0.04, 0.01], [0.14, -3.41, -0.11], [0.02, -0.06, -2.64]]}, {"site": "S", "mean": -3.2, "tensor": [[-4.12, 0, -0.31], [0, -2.29, 0], [0.01, 0, -3.18]]}], "infrared_active_frequencies_cm-1": [29, 41, 47, 48, 73, 74, 87, 93, 115, 121, 124, 127, 133, 139, 142, 157, 158, 159, 168, 229, 268], "permittivity_that_each_adds": [0.31, 0.03, 0.1, 0.53, 0.06, 0.05, 0.02, 0.37, 0.87, 0.17, 0.95, 0.8, 0.04, 1.1, 1.19, 0.14, 0.07, 0.69, 0.57, 0.64, 0.67], "other_optical_frequencies_cm-1": [], "highest_polar_longitudinal_frequency_cm-1": 299}, "structure": {"cell": {"a": 9.534, "b": 10.272, "c": 4.444, "beta": 91.06}, "sites": [["Ag", "4b", 0, 0.2463, 0], ["Y", "2a", 0.2503, 0, 0.1701], ["Y", "2a", 0.7044, 0, 0.7439], ["Te", "2a", 0.9336, 0, 0.2515], ["Te", "4b", 0.247, 0.2061, 0.677], ["S", "2a", 0.5349, 0, 0.2274]], "relaxed_in": "r²SCAN+rVV10", "starting_structure": "a calculated one from the Open Quantum Materials Database"}, "ground_state": {"method": "r²SCAN+rVV10", "program": "dft", "energy_above_hull_meV_per_atom": 49, "magnetic_order": "none"}, "notes_on_the_results": {"notes": ["The least direct gap is only 0.80 eV in r²SCAN+rVV10, whose gaps are usually too narrow, so the electronic permittivity and the figures that grow with it may be too large. In our tests r²SCAN's ε∞ was 7% above measurement in GaAs, but 29% in Cu₂O, whose band edge has d states.", "Of the 9.37 that the ions add to the mean permittivity, 1.19 comes from the vibration at 142 cm⁻¹ (kinetic energy 56% Y and 42% Te), 1.10 from that at 139 cm⁻¹ (49% S, 36% Te and 12% Y) and 0.95 from that at 124 cm⁻¹ (59% Te, 23% Ag and 16% Y). The lowest vibration that adds 0.1 or more is at 29 cm⁻¹ (83% Ag and 12% Te), and adds 0.31. The polar vibrations' mean frequency, weighted by what each adds and taken over inverse squares, is 92 cm⁻¹.", "The lowest optical vibration's kinetic energy is 83% Ag and 12% Te, and the highest one's 91% S."]}, "run_times": {"this_property": ["r²SCAN+rVV10 finite-difference Γ-point phonons with their ground state (8 atoms, 120 k-points): 2.9 min on 16 vCPUs (Intel Xeon).", "r²SCAN DFPT permittivity and Born charges with their ground state (8 atoms, 120 k-points, 490-point k-mesh for the density and further k-points of its own for the field's response): 61 s on 16 vCPUs (AMD EPYC).", "Together these used 62 vCPU-minutes."]}}